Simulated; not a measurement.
{"series": "ZrO2 with 2 X on cation sites, in a cell of 32 formula units, as a (111) film at -1% strain", "what_changes": "the element X", "about": "These values are gathered from the members' own records, and the series may have further members that aren't given here. A pair of members is compared in the methods that have both. The methods disagree on it if two put it in opposite orders, each by more than any stated margin, and it's otherwise too close to tell if one is within that margin. Signs are counted likewise. A percentage is null where the mean size is within the margin. Agreement between methods doesn't show that they're right.", "quantities": [{"quantity": "the monoclinic (P2₁/c) phase's energy over that of the polar phase in the film's named orientation, in meV per formula unit"}, {"quantity": "the tetragonal (P4₂/nmc) phase's energy over that of the polar phase in the film's named orientation, in meV per formula unit"}, {"quantity": "the best-oriented polar phase's energy over that of the polar phase in the film's named orientation, in meV per formula unit"}, {"quantity": "the polar phase's gap, in eV", "methods_and_checks": ["DFT, from structures that the learned potential PET-MAD proposed. Each semilocal functional has its own relaxations, and any other method is a single point on those of r²SCAN+rVV10. A film is a bulk cell, strained from its own composition's stress-free polar phase. The gap counts a defect's level. The nearest checks against measurements follow. The HSE06 gap, against a film of Hf0.5Zr0.5O2: 6% too high on 1 value (mark 10%). This met our marks."], "agreement": {"margin": 0.03, "all methods": {"on_each_pair's_order": {"agree": 5, "disagree": 0, "too_close_to_tell": 1}}}}, {"quantity": "the barrier to uniform reversal by the tetragonal structure, in meV per formula unit"}, {"quantity": "the barrier to uniform reversal across the cation planes, in meV per formula unit"}, {"quantity": "the barrier on the lowest free path found, in meV per formula unit"}, {"quantity": "the polarisation that reverses by the tetragonal structure, in μC/cm²", "methods_and_checks": ["DFT, from structures that the learned potential PET-MAD proposed. Each semilocal functional has its own relaxations, and any other method is a single point on those of r²SCAN+rVV10. A film is a bulk cell, strained from its own composition's stress-free polar phase. The nearest checks against measurements follow, for r²SCAN+rVV10. The polarisation by the tetragonal route, against spontaneous ones inferred from Y-doped HfO2 films: 12% off on 3 values (mark 20%). This met our marks. That polarisation, against √3 times the remanent one of (111) HfO2 films with Ce, Y or Zr: 2.1 times as large on 5 values (mark 20%); the changes are 46% off; 2 of 2 go the right way. This missed our marks. A remanent value counts only the part of a film that is polar and switches."], "agreement": {"margin": 0.3, "all methods": {"on_each_pair's_order": {"agree": 3, "disagree": 0}}}}, {"quantity": "the polarisation that reverses across the cation planes, in μC/cm²", "methods_and_checks": ["DFT, from structures that the learned potential PET-MAD proposed. Each semilocal functional has its own relaxations, and any other method is a single point on those of r²SCAN+rVV10. A film is a bulk cell, strained from its own composition's stress-free polar phase. The nearest checks against measurements follow, for r²SCAN+rVV10. The polarisation by the tetragonal route, against spontaneous ones inferred from Y-doped HfO2 films: 12% off on 3 values (mark 20%). This met our marks. That polarisation, against √3 times the remanent one of (111) HfO2 films with Ce, Y or Zr: 2.1 times as large on 5 values (mark 20%); the changes are 46% off; 2 of 2 go the right way. This missed our marks. A remanent value counts only the part of a film that is polar and switches."], "agreement": {"margin": 0.3, "all methods": {"on_each_pair's_order": {"agree": 5, "disagree": 1}}}}]}